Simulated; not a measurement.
{"formula": "BaZn", "space_group": "Pm-3m", "property": "plasma frequency and Fermi velocity", "method": {"name": "r²SCAN", "program": "The DFT code and BoltzTraP2 26.3.1", "known_error": "In our tests on 28 metals, its plasma frequencies missed the measured ones by 13% in the median and were mostly too high, most of all in the magnets Fe and FeSn, at 1.7 and 2.6 times the measured."}, "notes": ["BoltzTraP2 interpolated the bands from 140 irreducible k-points. The sums over the Fermi surface are at 300 K, without spin–orbit coupling. The plasma frequency is Drude's, unscreened. All electrons are taken to have one mean free path λ, which isn't calculated. Correlations that make electrons heavier are left out.", "The remaining notes are on the crystal's structure and ground state.", "A real form can lie above another if it is made at high pressure or temperature. DFT can also misrank two forms, as r²SCAN puts rutile above anatase, and hcp Co above bcc."], "caution": "The crystal's structure or ground state is in some doubt; see the notes after the results.", "structure": {"cell": {"a": 4.08}, "sites": [["Ba", "1a", 0, 0, 0], ["Zn", "1b", 0.5, 0.5, 0.5]], "relaxed_in": "r²SCAN", "starting_structure": "a calculated one from the Open Quantum Materials Database"}, "values": {"plasma_frequency_eV": 4.94, "rms_fermi_velocity_1e5_m_per_s": 6.66, "resistivity_times_mean_free_path_1e-16_ohm_m2": 13.7}, "ground_state": {"method": "r²SCAN", "program": "dft", "energy_above_hull_meV_per_atom": 31, "magnetic_order": "none"}, "notes_on_the_results": {"notes": ["On their own k-mesh, these sums have 0.72 states per eV and atom at the Fermi level.", "The remaining notes are on the crystal's structure and ground state.", "The crystal's relaxation began in space group Pmma with 4 atoms in the primitive cell, and ended within 0.03 Å of the higher symmetry of space group Pm-3m.", "Another structure of this formula, one built by analogy with a form of SrZn, in space group Pnma, lies 19 meV per atom below the crystal."]}, "run_times": {"this_property": ["r²SCAN single point with band energies, 3 runs (2 atoms, 686 k-points): from 6 s (bands at 55 k-points) to 11 s (bands at 140 k-points) on 4 vCPUs (Intel Xeon), summing to 25 s.", "BoltzTraP2, band interpolation and Boltzmann transport, 2 runs (2 atoms, 3 bands): 9 s (55 irreducible k-points) and 9 s (140 irreducible k-points) on 4 vCPUs (Intel Xeon).", "Together these used 2.9 vCPU-minutes."]}}